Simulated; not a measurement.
{"formula": "Y2FeC2", "space_group": "C2/m", "property": "magnetic moments under pressure", "method": {"name": "r²SCAN, from cells of slightly less and more volume with the shape and atoms relaxed, at 0 K", "program": "dft", "known_error": "In our tests of r²SCAN on three strongly magnetic metals, the net moment's fall with pressure was within 12% of the measured one in two of them, but three times too small in YFe₂, and in 29 crystals whose d ln m/d ln V was 1 or more, another meta-GGA found no magnetic order in half, and typically differed by a factor of two in the rest."}, "notes": ["The remaining notes are on the crystal's structure and ground state.", "r²SCAN puts the magnetic metals Cr, Fe and Co too low in energy beside many of their compounds, so one that has been made can seem unstable, most of all where that element is among its competing phases.", "r²SCAN can give a metal moments that are too large, or that the real one lacks, and can choose the wrong order."], "values": {"log_moment_slope_with_log_volume": 1.38, "hydrostatic_bulk_modulus_GPa": 99.3}, "structure": {"cell": {"a": 10.935, "b": 5.051, "c": 6.768, "beta": 121.03}, "sites": [["Y", "4i", 0.0415, 0, 0.2782], ["Y", "4i", 0.3183, 0, 0.8956], ["Fe", "4i", 0.3703, 0, 0.3717], ["C", "4i", 0.1829, 0, 0.1056], ["C", "4i", 0.4835, 0, 0.7004]], "relaxed_in": "r²SCAN", "starting_structure": "a calculated one, made by putting other elements into a structure from the Materials Project or the Crystallography Open Database and relaxing it with the learned potential PET-OMat"}, "ground_state": {"method": "r²SCAN", "program": "dft", "energy_above_hull_meV_per_atom": 28, "magnetic_order": "antiferromagnetic"}, "notes_on_the_results": {"notes": ["With 2% less and more volume (steps of 0.02 in ln V), and the shape and atoms relaxed, in the same magnetic order, the pressure changes by +2.07 and −1.90 GPa, which is a bulk modulus of 99.3 GPa. Each 1% of volume changes a by 0.37%, b by 0.22% and c by 0.48%, and the angles too.", "The integral of the spin density's size, which is 0.59 μB per atom, changes by −2.93% when squeezed and by +2.58% when stretched, so d ln m/d ln V is 1.38."]}, "run_times": {"this_property": ["r²SCAN relaxation in a fixed cell, 7 runs (20 atoms, 288 k-points, spin-polarised): from 24 s (3 steps) to 2.0 min (4 steps) on 16 vCPUs, summing to 6.9 min."]}}